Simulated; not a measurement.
{"formula": "Hg3CdTe4", "space_group": "P-43m", "property": "a calculation that gave no result", "of": {"calculation": "the Boltzmann equation for a metal", "settings": {"spin-orbit": true, "functional": "PBEsol"}}, "method": {"name": "An attempt at harmonic phonons and their coupling to the electrons by linear response in PBEsol, with spin–orbit coupling, and then at the Boltzmann equation", "program": "dft"}, "caution": "The crystal's structure or ground state is in some doubt; see the notes after the results.", "structure": {"cell": {"a": 6.525}, "sites": [["Hg", "3c", 0, 0.5, 0.5], ["Cd", "1a", 0, 0, 0], ["Te", "4e", 0.2496, 0.2496, 0.2496]], "relaxed_in": "r²SCAN+rVV10", "starting_structure": "a calculated one from the Materials Project"}, "ground_state": {"method": "r²SCAN+rVV10", "program": "dft", "energy_above_hull_meV_per_atom": 4, "magnetic_order": "none"}, "notes_on_the_results": {"notes": ["No value is given. The calculation couldn't be completed. There were 2 runs, in which the phonons' mesh, the k-points and the Fermi surface's mesh stood for supercells of the following widths. At 11, 34 and 90 Å, the run couldn't be completed. At 13, 39 and 104 Å, the same happened. For the linear response, the crystal was first relaxed again in PBEsol, where its volume is 0.9% smaller. The second relaxation and the linear response have no dispersion forces. The second relaxation has no spin–orbit coupling.", "The remaining notes are on the crystal's structure and ground state.", "The ground state's bands, in r²SCAN+rVV10, touch or overlap only slightly, and that functional can close a real gap."]}, "run_times": {"this_calculation": ["PBEsol single point, 2 runs (8 atoms): 7 s (32 k-points) and 16 s (500 k-points) on 4 vCPUs (AMD EPYC).", "PBEsol relaxation (8 atoms, 128 k-points, 4 steps): 17 s on 4 vCPUs (AMD EPYC).", "PBEsol+SOC DFPT electron–phonon coupling with its ground state, Boltzmann resistivity and Eliashberg equations, stopped by an error, 2 runs (8 atoms): 46 min (108 k-points, 4-point q-mesh) and 2.1 h (6×6×6 k-mesh, 2×2×2 q-mesh) on 60 vCPUs (Intel Xeon).", "Together these used 172 vCPU-hours."]}}